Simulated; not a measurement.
{"material": "amorphous Hf₀.₈Ga₀.₂O₁.₉ on GaN", "family": "amorphous insulators on GaN and silicon carbide", "design": {"channel": "GaN", "host": "Hf", "guest": "Ga", "share": 0.2, "nitrogen": 0}, "what": "one periodic stack of amorphous Hf₀.₈Ga₀.₂O₁.₉ and GaN(0001), with two interfaces", "formula": "Ga128Hf32H18N120O85", "method": "Quenched from the melt with the learned potential PET-MAD, and partly relaxed in r²SCAN with the channel's inner planes held. The barriers use this stack's line-up, HSE06 edges for the channel, and dielectric-dependent PBE0 edges for the vibrating glass. The channel is two mirrored halves, whose backs are capped with hydrogen and face each other across a gap.", "check_against_measurements": {"summary": "Barriers for holes were compared with 18 photoemission values from three groups, mostly of simple oxides on GaN. A change of insulator within one group's values was 0.63 eV off, against 1.03 eV for predicting no change, but among the metal oxides alone it was hardly better than predicting no change. Barriers for electrons failed the same check (1.6 eV off, no better than no change), and oxynitrides, the interface's own dipole and the other properties are unchecked.", "properties": {"barrier for holes": {"bar": "missed, with an error in a change of 0.63 eV, where 0.5 was allowed and predicting no change gives 1.03", "least_change_taken_as_resolved": "0.65 eV"}}, "failed": {"barrier for electrons": "an error in a change of 1.63 eV, against a bar of 0.50 and 1.60 for predicting no change"}}, "known_limit": "Against 12 measured cases on GaN and SiC, ten of this method's conduction edges were within about 0.8 eV, as often high as low. MgO's was about 3 eV too low, and that of an oxide of Al and Ti 1.5 eV too high. So a change in the barrier for electrons between insulators was no better than predicting none.", "caveats": ["By our own rule, a cell is partly crystallised if its cations' strongest Bragg peak is over half a perfect crystal's. Glassy ones have 0.15 to 0.4 of it, and some lie between.", "The hybrid's gaps of these glasses can miss those of real films by about 2 eV either way. Silica's is 9.9 eV against a measured 8.9 (Afanas'ev and Stesmans, 2000), and MgO's barriers on GaN are 2.3 eV for holes and 0.1 for electrons, against a measured 1.2 and 2.8 (Supardan and colleagues, 2019)."], "against_photoemission": "This very pair wasn't compared. In the check's HfO₂ on GaN, the barrier for holes is 0.31 eV above the median of 2 series of measurements (whose values span 1.3 eV). This design may miss by another amount.", "quench_ps": 13.8, "partly_crystallised": false, "strongest_bragg_peak_of_the_cations": 0.299, "barriers_ev": {"electrons": 1.686, "holes": 0.878}, "r2scan_gap_at_one_k_point_ev": 2.224, "largest_force_left_ev_angstrom": 0.042, "structure_from_learned_potential": {"lattice_angstrom": [[9.567, 5.524, 0.0], [-9.567, 5.524, 0.0], [0.0, 0.0, 46.872]], "sites_fractional": [["Ga", 0.9996, 0.4935, 0.5989], ["Ga", 0.1571, 0.8268, 0.6], ["Ga", 0.9991, 0.0005, 0.5975], ["Ga", 0.1649, 0.3317, 0.5942], ["Ga", 0.3277, 0.6599, 0.5979], ["Ga", 0.3337, 0.1634, 0.5966], ["Ga", 0.4948, 0.4989, 0.5991], ["Ga", 0.6675, 0.833, 0.5982], ["Ga", 0.493, 0.9921, 0.6004], ["Ga", 0.6601, 0.3268, 0.6001], ["Ga", 0.8222, 0.6598, 0.5975], ["Ga", 0.8307, 0.1625, 0.6015], ["N", 0.1611, 0.6629, 0.5851], ["N", 0.3273, 0.9919, 0.5855], ["N", 0.1674, 0.1637, 0.5836], ["N", 0.3317, 0.4993, 0.5831], ["N", 0.4968, 0.8292, 0.5861], ["N", 0.4999, 0.3334, 0.5852], ["N", 0.6604, 0.6647, 0.5839], ["N", 0.8322, 0.0013, 0.5849], ["N", 0.6619, 0.1595, 0.5867], ["N", 0.8302, 0.4933, 0.5863], ["N", 0.9927, 0.8297, 0.5851], ["N", 0.9928, 0.3258, 0.5843], ["Ga", 0.1657, 0.6663, 0.5434], ["Ga", 0.3326, 0.9982, 0.5435], ["Ga", 0.1668, 0.1658, 0.5424], ["Ga", 0.3343, 0.5008, 0.5423], ["Ga", 0.4998, 0.8331, 0.5437], ["Ga", 0.5008, 0.3342, 0.5433], ["Ga", 0.6657, 0.6666, 0.5429], ["Ga", 0.8332, 0.0009, 0.5433], ["Ga", 0.6664, 0.1655, 0.5443], ["Ga", 0.833, 0.4987, 0.5438], ["Ga", 0.9994, 0.8329, 0.5434], ["Ga", 0.9978, 0.3319, 0.5429], ["N", 0.0, 0.5, 0.5295], ["N", 0.1667, 0.8333, 0.5295], ["N", 0.0, 0.0, 0.5295], ["N", 0.1667, 0.3333, 0.5295], ["N", 0.3333, 0.6667, 0.5295], ["N", 0.3333, 0.1667, 0.5295], ["N", 0.5, 0.5, 0.5295], ["N", 0.6667, 0.8333, 0.5295], ["N", 0.5, 0.0, 0.5295], ["N", 0.6667, 0.3333, 0.5295], ["N", 0.8333, 0.6667, 0.5295], ["N", 0.8333, 0.1667, 0.5295], ["Ga", 0.0, 0.5, 0.4878], ["Ga", 0.1667, 0.8333, 0.4878], ["Ga", 0.0, 0.0, 0.4878], ["Ga", 0.1667, 0.3333, 0.4878], ["Ga", 0.3333, 0.6667, 0.4878], ["Ga", 0.3333, 0.1667, 0.4878], ["Ga", 0.5, 0.5, 0.4878], ["Ga", 0.6667, 0.8333, 0.4878], ["Ga", 0.5, 0.0, 0.4878], ["Ga", 0.6667, 0.3333, 0.4878], ["Ga", 0.8333, 0.6667, 0.4878], ["Ga", 0.8333, 0.1667, 0.4878], ["N", 0.1667, 0.6667, 0.4741], ["N", 0.3333, 1.0, 0.4741], ["N", 0.1667, 0.1667, 0.4741], ["N", 0.3333, 0.5, 0.4741], ["N", 0.5, 0.8333, 0.4741], ["N", 0.5, 0.3333, 0.4741], ["N", 0.6667, 0.6667, 0.4741], ["N", 0.8333, 1.0, 0.4741], ["N", 0.6667, 0.1667, 0.4741], ["N", 0.8333, 0.5, 0.4741], ["N", 0.0, 0.8333, 0.4741], ["N", 1.0, 0.3333, 0.4741], ["Ga", 0.1667, 0.6667, 0.4324], ["Ga", 0.3333, 1.0, 0.4324], ["Ga", 0.1667, 0.1667, 0.4324], ["Ga", 0.3333, 0.5, 0.4324], ["Ga", 0.5, 0.8333, 0.4324], ["Ga", 0.5, 0.3333, 0.4324], ["Ga", 0.6667, 0.6667, 0.4324], ["Ga", 0.8333, 1.0, 0.4324], ["Ga", 0.6667, 0.1667, 0.4324], ["Ga", 0.8333, 0.5, 0.4324], ["Ga", 0.0, 0.8333, 0.4324], ["Ga", 1.0, 0.3333, 0.4324], ["N", 0.0, 0.5, 0.4187], ["N", 0.1667, 0.8333, 0.4187], ["N", 0.0, 0.0, 0.4187], ["N", 0.1667, 0.3333, 0.4187], ["N", 0.3333, 0.6667, 0.4187], ["N", 0.3333, 0.1667, 0.4187], ["N", 0.5, 0.5, 0.4187], ["N", 0.6667, 0.8333, 0.4187], ["N", 0.5, 0.0, 0.4187], ["N", 0.6667, 0.3333, 0.4187], ["N", 0.8333, 0.6667, 0.4187], ["N", 0.8333, 0.1667, 0.4187], ["Ga", 0.0, 0.5, 0.377], ["Ga", 0.1667, 0.8333, 0.377], ["Ga", 0.0, 0.0, 0.377], ["Ga", 0.1667, 0.3333, 0.377], ["Ga", 0.3333, 0.6667, 0.377], ["Ga", 0.3333, 0.1667, 0.377], ["Ga", 0.5, 0.5, 0.377], ["Ga", 0.6667, 0.8333, 0.377], ["Ga", 0.5, 0.0, 0.377], ["Ga", 0.6667, 0.3333, 0.377], ["Ga", 0.8333, 0.6667, 0.377], ["Ga", 0.8333, 0.1667, 0.377], ["N", 0.1667, 0.6667, 0.3633], ["N", 0.3333, 1.0, 0.3633], ["N", 0.1667, 0.1667, 0.3633], ["N", 0.3333, 0.5, 0.3633], ["N", 0.5, 0.8333, 0.3633], ["N", 0.5, 0.3333, 0.3633], ["N", 0.6667, 0.6667, 0.3633], ["N", 0.8333, 1.0, 0.3633], ["N", 0.6667, 0.1667, 0.3633], ["N", 0.8333, 0.5, 0.3633], ["N", 0.0, 0.8333, 0.3633], ["N", 1.0, 0.3333, 0.3633], ["H", 0.3333, 1.0, 0.3415], ["H", 0.1667, 0.1667, 0.3415], ["H", 0.3333, 0.5, 0.3415], ["H", 0.5, 0.8333, 0.3415], ["H", 0.6667, 0.6667, 0.3415], ["H", 0.6667, 0.1667, 0.3415], ["H", 0.8333, 0.5, 0.3415], ["H", 0.0, 0.8333, 0.3415], ["H", 1.0, 0.3333, 0.3415], ["Ga", 0.0019, 0.501, 0.0013], ["Ga", 0.1726, 0.8312, 0.9991], ["Ga", 0.0055, 0.004, 0.9995], ["Ga", 0.167, 0.3331, 0.0017], ["Ga", 0.3394, 0.6678, 0.0016], ["Ga", 0.3349, 0.1678, 0.001], ["Ga", 0.5053, 0.4972, 0.0007], ["Ga", 0.668, 0.8306, 0.9974], ["Ga", 0.5029, 0.0024, 0.0021], ["Ga", 0.6706, 0.3349, 0.0023], ["Ga", 0.8373, 0.6661, 0.9991], ["Ga", 0.832, 0.1671, 0.0003], ["N", 0.1715, 0.6659, 0.0142], ["N", 0.3333, 0.9992, 0.0137], ["N", 0.167, 0.1669, 0.0147], ["N", 0.3379, 0.4994, 0.0134], ["N", 0.5067, 0.8359, 0.0139], ["N", 0.5027, 0.3327, 0.0147], ["N", 0.6713, 0.6673, 0.0132], ["N", 0.8336, 0.9987, 0.0121], ["N", 0.6679, 0.1676, 0.015], ["N", 0.8366, 0.503, 0.0144], ["N", 0.005, 0.834, 0.0121], ["N", 0.9997, 0.333, 0.0144], ["Ga", 0.1673, 0.6669, 0.0556], ["Ga", 0.3328, 0.9996, 0.0554], ["Ga", 0.1663, 0.1662, 0.0558], ["Ga", 0.3341, 0.4998, 0.0555], ["Ga", 0.5019, 0.8338, 0.0555], ["Ga", 0.5002, 0.3333, 0.0559], ["Ga", 0.6678, 0.6674, 0.0549], ["Ga", 0.833, 0.9994, 0.0545], ["Ga", 0.6672, 0.1669, 0.0561], ["Ga", 0.8339, 0.501, 0.0558], ["Ga", 0.0008, 0.8334, 0.0546], ["Ga", 0.9997, 0.3332, 0.0557], ["N", 0.0, 0.5, 0.0691], ["N", 0.1667, 0.8333, 0.0691], ["N", 0.0, 0.0, 0.0691], ["N", 0.1667, 0.3333, 0.0691], ["N", 0.3333, 0.6667, 0.0691], ["N", 0.3333, 0.1667, 0.0691], ["N", 0.5, 0.5, 0.0691], ["N", 0.6667, 0.8333, 0.0691], ["N", 0.5, 0.0, 0.0691], ["N", 0.6667, 0.3333, 0.0691], ["N", 0.8333, 0.6667, 0.0691], ["N", 0.8333, 0.1667, 0.0691], ["Ga", 0.0, 0.5, 0.1108], ["Ga", 0.1667, 0.8333, 0.1108], ["Ga", 0.0, 0.0, 0.1108], ["Ga", 0.1667, 0.3333, 0.1108], ["Ga", 0.3333, 0.6667, 0.1108], ["Ga", 0.3333, 0.1667, 0.1108], ["Ga", 0.5, 0.5, 0.1108], ["Ga", 0.6667, 0.8333, 0.1108], ["Ga", 0.5, 0.0, 0.1108], ["Ga", 0.6667, 0.3333, 0.1108], ["Ga", 0.8333, 0.6667, 0.1108], ["Ga", 0.8333, 0.1667, 0.1108], ["N", 0.1667, 0.6667, 0.1245], ["N", 0.3333, 1.0, 0.1245], ["N", 0.1667, 0.1667, 0.1245], ["N", 0.3333, 0.5, 0.1245], ["N", 0.5, 0.8333, 0.1245], ["N", 0.5, 0.3333, 0.1245], ["N", 0.6667, 0.6667, 0.1245], ["N", 0.8333, 1.0, 0.1245], ["N", 0.6667, 0.1667, 0.1245], ["N", 0.8333, 0.5, 0.1245], ["N", 0.0, 0.8333, 0.1245], ["N", 1.0, 0.3333, 0.1245], ["Ga", 0.1667, 0.6667, 0.1662], ["Ga", 0.3333, 1.0, 0.1662], ["Ga", 0.1667, 0.1667, 0.1662], ["Ga", 0.3333, 0.5, 0.1662], ["Ga", 0.5, 0.8333, 0.1662], ["Ga", 0.5, 0.3333, 0.1662], ["Ga", 0.6667, 0.6667, 0.1662], ["Ga", 0.8333, 1.0, 0.1662], ["Ga", 0.6667, 0.1667, 0.1662], ["Ga", 0.8333, 0.5, 0.1662], ["Ga", 0.0, 0.8333, 0.1662], ["Ga", 1.0, 0.3333, 0.1662], ["N", 0.0, 0.5, 0.1799], ["N", 0.1667, 0.8333, 0.1799], ["N", 0.0, 0.0, 0.1799], ["N", 0.1667, 0.3333, 0.1799], ["N", 0.3333, 0.6667, 0.1799], ["N", 0.3333, 0.1667, 0.1799], ["N", 0.5, 0.5, 0.1799], ["N", 0.6667, 0.8333, 0.1799], ["N", 0.5, 0.0, 0.1799], ["N", 0.6667, 0.3333, 0.1799], ["N", 0.8333, 0.6667, 0.1799], ["N", 0.8333, 0.1667, 0.1799], ["Ga", 0.0, 0.5, 0.2216], ["Ga", 0.1667, 0.8333, 0.2216], ["Ga", 0.0, 0.0, 0.2216], ["Ga", 0.1667, 0.3333, 0.2216], ["Ga", 0.3333, 0.6667, 0.2216], ["Ga", 0.3333, 0.1667, 0.2216], ["Ga", 0.5, 0.5, 0.2216], ["Ga", 0.6667, 0.8333, 0.2216], ["Ga", 0.5, 0.0, 0.2216], ["Ga", 0.6667, 0.3333, 0.2216], ["Ga", 0.8333, 0.6667, 0.2216], ["Ga", 0.8333, 0.1667, 0.2216], ["N", 0.1667, 0.6667, 0.2353], ["N", 0.3333, 1.0, 0.2353], ["N", 0.1667, 0.1667, 0.2353], ["N", 0.3333, 0.5, 0.2353], ["N", 0.5, 0.8333, 0.2353], ["N", 0.5, 0.3333, 0.2353], ["N", 0.6667, 0.6667, 0.2353], ["N", 0.8333, 1.0, 0.2353], ["N", 0.6667, 0.1667, 0.2353], ["N", 0.8333, 0.5, 0.2353], ["N", 0.0, 0.8333, 0.2353], ["N", 1.0, 0.3333, 0.2353], ["H", 0.3333, 1.0, 0.2571], ["H", 0.1667, 0.1667, 0.2571], ["H", 0.3333, 0.5, 0.2571], ["H", 0.5, 0.8333, 0.2571], ["H", 0.6667, 0.6667, 0.2571], ["H", 0.6667, 0.1667, 0.2571], ["H", 0.8333, 0.5, 0.2571], ["H", 0.0, 0.8333, 0.2571], ["H", 1.0, 0.3333, 0.2571], ["Hf", 0.486, 0.6261, 0.9345], ["Ga", 0.7249, 0.796, 0.8796], ["O", 0.0453, 0.4895, 0.7499], ["O", 0.7224, 0.9931, 0.7804], ["O", 0.527, 0.7223, 0.8128], ["O", 0.1548, 0.2235, 0.8593], ["O", 0.9124, 0.1871, 0.7488], ["O", 0.0439, 0.0345, 0.7379], ["O", 0.1921, 0.8033, 0.96], ["O", 0.3919, 0.702, 0.9092], ["Hf", 0.557, 0.2807, 0.8476], ["Hf", 0.6404, 0.1763, 0.9345], ["O", 0.0584, 0.8891, 0.853], ["O", 0.3519, 0.4148, 0.915], ["O", 0.1729, 0.494, 0.8084], ["O", 0.0469, 0.7154, 0.7531], ["O", 0.8717, 0.3335, 0.7934], ["O", 0.3808, 0.6907, 0.9625], ["O", 0.8288, 0.1605, 0.6433], ["Hf", 0.1841, 0.9948, 0.7148], ["O", 0.1884, 0.3379, 0.7467], ["Ga", 0.1132, 0.3559, 0.8377], ["O", 0.998, 0.8132, 0.9136], ["O", 0.8872, 0.0234, 0.847], ["O", 0.1882, 0.6214, 0.6881], ["O", 0.188, 0.3598, 0.6841], ["Hf", 0.8225, 0.3348, 0.6622], ["O", 0.6443, 0.2007, 0.6901], ["O", 0.0014, 0.5058, 0.962], ["Hf", 0.2169, 0.2193, 0.935], ["Hf", 0.8682, 0.8548, 0.9364], ["O", 0.0653, 0.7973, 0.7004], ["O", 0.0, 0.4523, 0.6384], ["O", 0.7142, 0.4881, 0.7817], ["O", 0.8195, 0.1918, 0.9616], ["O", 0.5174, 0.9971, 0.9095], ["Ga", 0.2241, 0.6373, 0.8832], ["O", 0.4597, 0.3801, 0.8574], ["O", 0.2977, 0.6461, 0.637], ["O", 0.7604, 0.4623, 0.8508], ["Hf", 0.9936, 0.3385, 0.9388], ["O", 0.281, 0.9853, 0.7477], ["O", 0.7379, 0.7483, 0.7475], ["O", 0.8215, 0.2668, 0.9125], ["O", 0.5078, 0.7515, 0.6803], ["Hf", 0.8461, 0.9926, 0.6648], ["O", 0.0814, 0.5148, 0.911], ["O", 0.1913, 0.0105, 0.8034], ["Hf", 0.3398, 0.6823, 0.8208], ["O", 0.8403, 0.5215, 0.9113], ["O", 0.9619, 0.2998, 0.8617], ["O", 0.2175, 0.7937, 0.9063], ["Hf", 0.3639, 0.7915, 0.6693], ["O", 0.6179, 0.8626, 0.8645], ["O", 0.6321, 0.0301, 0.8255], ["O", 0.1799, 0.3433, 0.6329], ["O", 0.0457, 0.2188, 0.9136], ["Hf", 0.1863, 0.8605, 0.7801], ["Hf", 0.9489, 0.7271, 0.6625], ["Ga", 0.9631, 0.1338, 0.8793], ["O", 0.5044, 0.0107, 0.9625], ["O", 0.6487, 0.2933, 0.6399], ["Ga", 0.7018, 0.152, 0.7934], ["O", 0.7783, 0.0158, 0.7074], ["O", 0.3385, 0.1657, 0.6364], ["O", 0.337, 0.7898, 0.8564], ["Hf", 0.1952, 0.2028, 0.6576], ["O", 0.1168, 0.8039, 0.6385], ["O", 0.3113, 0.1605, 0.6891], ["Hf", 0.4591, 0.1254, 0.6661], ["O", 0.8261, 0.5038, 0.7331], ["O", 0.6201, 0.5521, 0.6959], ["O", 0.9187, 0.3085, 0.6997], ["O", 0.4604, 0.9726, 0.6403], ["O", 0.9927, 0.6822, 0.8061], ["O", 0.6597, 0.6601, 0.911], ["Hf", 0.6174, 0.6629, 0.6634], ["Hf", 0.0257, 0.6607, 0.9311], ["O", 0.5013, 0.3671, 0.7463], ["Hf", 0.8464, 0.947, 0.7547], ["Ga", 0.1702, 0.4815, 0.6574], ["Hf", 0.9048, 0.526, 0.7757], ["O", 0.0441, 0.0882, 0.6866], ["O", 0.4895, 0.5191, 0.6373], ["Hf", 0.3723, 0.8417, 0.9371], ["O", 0.0297, 0.6027, 0.8648], ["O", 0.6763, 0.3423, 0.9628], ["Hf", 0.0301, 0.6017, 0.7155], ["O", 0.5725, 0.293, 0.9141], ["O", 0.5284, 0.5032, 0.9608], ["Hf", 0.8663, 0.3997, 0.8779], ["O", 0.899, 0.5386, 0.6795], ["O", 0.6711, 0.8025, 0.9576], ["O", 0.3929, 0.0672, 0.8615], ["O", 0.6979, 0.854, 0.6374], ["Hf", 0.0572, 0.0475, 0.8224], ["O", 0.8492, 0.6654, 0.9583], ["O", 0.7691, 0.736, 0.8474], ["O", 0.8347, 0.8143, 0.6779], ["Hf", 0.9138, 0.6738, 0.8436], ["Hf", 0.5339, 0.9888, 0.8646], ["Hf", 0.6658, 0.4729, 0.9333], ["Hf", 0.6678, 0.5478, 0.7354], ["Hf", 0.0648, 0.3508, 0.7748], ["O", 0.6444, 0.1858, 0.7571], ["Hf", 0.2064, 0.9462, 0.882], ["O", 0.0736, 0.2258, 0.8068], ["O", 0.848, 0.9505, 0.9019], ["O", 0.0154, 0.0383, 0.6367], ["Hf", 0.7106, 0.8932, 0.8204], ["O", 0.148, 0.3287, 0.9624], ["O", 0.2191, 0.0935, 0.9053], ["Ga", 0.5714, 0.3013, 0.772], ["O", 0.312, 0.7994, 0.7944], ["O", 0.6694, 0.2067, 0.8676], ["O", 0.0102, 0.0102, 0.9596], ["O", 0.2637, 0.5101, 0.8609], ["Ga", 0.3193, 0.3815, 0.8755], ["O", 0.3593, 0.9522, 0.6905], ["O", 0.3257, 0.1893, 0.9633], ["O", 0.5603, 0.2251, 0.8074], ["Hf", 0.7461, 0.1676, 0.7222], ["O", 0.7857, 0.6411, 0.6362], ["O", 0.8953, 0.9207, 0.7966], ["Hf", 0.0614, 0.2341, 0.7161]]}, "structure_after_r2scan": {"lattice_angstrom": [[9.567, 5.524, 0.0], [-9.567, 5.524, 0.0], [0.0, 0.0, 46.872]], "sites_fractional": [["Ga", 0.0011, 0.4965, 0.5988], ["Ga", 0.1575, 0.8292, 0.6], ["Ga", 0.0012, 0.0049, 0.5965], ["Ga", 0.1675, 0.3349, 0.5949], ["Ga", 0.3285, 0.6622, 0.598], ["Ga", 0.3347, 0.1661, 0.5961], ["Ga", 0.4965, 0.5032, 0.5991], ["Ga", 0.6681, 0.8355, 0.5979], ["Ga", 0.4932, 0.9938, 0.6003], ["Ga", 0.6606, 0.3297, 0.5996], ["Ga", 0.8237, 0.6635, 0.5976], ["Ga", 0.8318, 0.1666, 0.6008], ["N", 0.1621, 0.6656, 0.585], ["N", 0.328, 0.9941, 0.5852], ["N", 0.1694, 0.1677, 0.5832], ["N", 0.333, 0.5022, 0.5831], ["N", 0.4972, 0.8313, 0.5859], ["N", 0.5008, 0.3369, 0.585], ["N", 0.6619, 0.6678, 0.5837], ["N", 0.8332, 0.0041, 0.5846], ["N", 0.6619, 0.1619, 0.5864], ["N", 0.8315, 0.4963, 0.5863], ["N", 0.9939, 0.8329, 0.5849], ["N", 0.9958, 0.3292, 0.5843], ["Ga", 0.1659, 0.6666, 0.5435], ["Ga", 0.3326, 0.9983, 0.5435], ["Ga", 0.1672, 0.1668, 0.5422], ["Ga", 0.3344, 0.5011, 0.5425], ["Ga", 0.4996, 0.8332, 0.5438], ["Ga", 0.5009, 0.3349, 0.5434], ["Ga", 0.6658, 0.6669, 0.5429], ["Ga", 0.8332, 0.0012, 0.5432], ["Ga", 0.6661, 0.1656, 0.5442], ["Ga", 0.8332, 0.4992, 0.5439], ["Ga", 0.9995, 0.8332, 0.5434], ["Ga", 0.9985, 0.3323, 0.543], ["N", 0.0, 0.5, 0.5295], ["N", 0.1667, 0.8333, 0.5295], ["N", 0.0, 0.0, 0.5295], ["N", 0.1667, 0.3333, 0.5295], ["N", 0.3333, 0.6667, 0.5295], ["N", 0.3333, 0.1667, 0.5295], ["N", 0.5, 0.5, 0.5295], ["N", 0.6667, 0.8333, 0.5295], ["N", 0.5, 0.0, 0.5295], ["N", 0.6667, 0.3333, 0.5295], ["N", 0.8333, 0.6667, 0.5295], ["N", 0.8333, 0.1667, 0.5295], ["Ga", 0.0, 0.5, 0.4878], ["Ga", 0.1667, 0.8333, 0.4878], ["Ga", 0.0, 0.0, 0.4878], ["Ga", 0.1667, 0.3333, 0.4878], ["Ga", 0.3333, 0.6667, 0.4878], ["Ga", 0.3333, 0.1667, 0.4878], ["Ga", 0.5, 0.5, 0.4878], ["Ga", 0.6667, 0.8333, 0.4878], ["Ga", 0.5, 0.0, 0.4878], ["Ga", 0.6667, 0.3333, 0.4878], ["Ga", 0.8333, 0.6667, 0.4878], ["Ga", 0.8333, 0.1667, 0.4878], ["N", 0.1667, 0.6667, 0.4741], ["N", 0.3333, 1.0, 0.4741], ["N", 0.1667, 0.1667, 0.4741], ["N", 0.3333, 0.5, 0.4741], ["N", 0.5, 0.8333, 0.4741], ["N", 0.5, 0.3333, 0.4741], ["N", 0.6667, 0.6667, 0.4741], ["N", 0.8333, 1.0, 0.4741], ["N", 0.6667, 0.1667, 0.4741], ["N", 0.8333, 0.5, 0.4741], ["N", 0.0, 0.8333, 0.4741], ["N", 1.0, 0.3333, 0.4741], ["Ga", 0.1667, 0.6667, 0.4324], ["Ga", 0.3333, 1.0, 0.4324], ["Ga", 0.1667, 0.1667, 0.4324], ["Ga", 0.3333, 0.5, 0.4324], ["Ga", 0.5, 0.8333, 0.4324], ["Ga", 0.5, 0.3333, 0.4324], ["Ga", 0.6667, 0.6667, 0.4324], ["Ga", 0.8333, 1.0, 0.4324], ["Ga", 0.6667, 0.1667, 0.4324], ["Ga", 0.8333, 0.5, 0.4324], ["Ga", 0.0, 0.8333, 0.4324], ["Ga", 1.0, 0.3333, 0.4324], ["N", 0.0, 0.5, 0.4187], ["N", 0.1667, 0.8333, 0.4187], ["N", 0.0, 0.0, 0.4187], ["N", 0.1667, 0.3333, 0.4187], ["N", 0.3333, 0.6667, 0.4187], ["N", 0.3333, 0.1667, 0.4187], ["N", 0.5, 0.5, 0.4187], ["N", 0.6667, 0.8333, 0.4187], ["N", 0.5, 0.0, 0.4187], ["N", 0.6667, 0.3333, 0.4187], ["N", 0.8333, 0.6667, 0.4187], ["N", 0.8333, 0.1667, 0.4187], ["Ga", 0.0, 0.5, 0.377], ["Ga", 0.1667, 0.8333, 0.377], ["Ga", 0.0, 0.0, 0.377], ["Ga", 0.1667, 0.3333, 0.377], ["Ga", 0.3333, 0.6667, 0.377], ["Ga", 0.3333, 0.1667, 0.377], ["Ga", 0.5, 0.5, 0.377], ["Ga", 0.6667, 0.8333, 0.377], ["Ga", 0.5, 0.0, 0.377], ["Ga", 0.6667, 0.3333, 0.377], ["Ga", 0.8333, 0.6667, 0.377], ["Ga", 0.8333, 0.1667, 0.377], ["N", 0.1667, 0.6667, 0.3633], ["N", 0.3333, 1.0, 0.3633], ["N", 0.1667, 0.1667, 0.3633], ["N", 0.3333, 0.5, 0.3633], ["N", 0.5, 0.8333, 0.3633], ["N", 0.5, 0.3333, 0.3633], ["N", 0.6667, 0.6667, 0.3633], ["N", 0.8333, 1.0, 0.3633], ["N", 0.6667, 0.1667, 0.3633], ["N", 0.8333, 0.5, 0.3633], ["N", 0.0, 0.8333, 0.3633], ["N", 1.0, 0.3333, 0.3633], ["H", 0.3333, 1.0, 0.3415], ["H", 0.1667, 0.1667, 0.3415], ["H", 0.3333, 0.5, 0.3415], ["H", 0.5, 0.8333, 0.3415], ["H", 0.6667, 0.6667, 0.3415], ["H", 0.6667, 0.1667, 0.3415], ["H", 0.8333, 0.5, 0.3415], ["H", 0.0, 0.8333, 0.3415], ["H", 1.0, 0.3333, 0.3415], ["Ga", 0.0017, 0.5018, 0.0013], ["Ga", 0.1726, 0.8319, 0.999], ["Ga", 0.0061, 0.0054, 0.9994], ["Ga", 0.1667, 0.3342, 0.0017], ["Ga", 0.3399, 0.6685, 0.0016], ["Ga", 0.3356, 0.1686, 0.0007], ["Ga", 0.5053, 0.498, 0.0007], ["Ga", 0.6682, 0.8312, 0.9975], ["Ga", 0.5028, 0.0026, 0.0021], ["Ga", 0.6704, 0.335, 0.002], ["Ga", 0.8369, 0.6667, 0.999], ["Ga", 0.8318, 0.1675, 0.0001], ["N", 0.1717, 0.6666, 0.0141], ["N", 0.3334, 0.9998, 0.0138], ["N", 0.1679, 0.1683, 0.0145], ["N", 0.338, 0.5, 0.0135], ["N", 0.507, 0.8365, 0.014], ["N", 0.5029, 0.3332, 0.0147], ["N", 0.6712, 0.6677, 0.0133], ["N", 0.8345, 0.9996, 0.0122], ["N", 0.668, 0.1681, 0.015], ["N", 0.8364, 0.5035, 0.0144], ["N", 0.0051, 0.8351, 0.012], ["N", 0.9994, 0.3338, 0.0144], ["Ga", 0.1673, 0.6669, 0.0555], ["Ga", 0.3328, 0.9998, 0.0553], ["Ga", 0.1664, 0.1664, 0.0557], ["Ga", 0.3341, 0.4999, 0.0555], ["Ga", 0.502, 0.834, 0.0555], ["Ga", 0.5001, 0.3333, 0.0558], ["Ga", 0.6677, 0.6674, 0.0549], ["Ga", 0.8331, 0.9995, 0.0545], ["Ga", 0.6671, 0.167, 0.056], ["Ga", 0.8337, 0.501, 0.0557], ["Ga", 0.0008, 0.8336, 0.0545], ["Ga", 0.9995, 0.3332, 0.0556], ["N", 0.0, 0.5, 0.0691], ["N", 0.1667, 0.8333, 0.0691], ["N", 0.0, 0.0, 0.0691], ["N", 0.1667, 0.3333, 0.0691], ["N", 0.3333, 0.6667, 0.0691], ["N", 0.3333, 0.1667, 0.0691], ["N", 0.5, 0.5, 0.0691], ["N", 0.6667, 0.8333, 0.0691], ["N", 0.5, 0.0, 0.0691], ["N", 0.6667, 0.3333, 0.0691], ["N", 0.8333, 0.6667, 0.0691], ["N", 0.8333, 0.1667, 0.0691], ["Ga", 0.0, 0.5, 0.1108], ["Ga", 0.1667, 0.8333, 0.1108], ["Ga", 0.0, 0.0, 0.1108], ["Ga", 0.1667, 0.3333, 0.1108], ["Ga", 0.3333, 0.6667, 0.1108], ["Ga", 0.3333, 0.1667, 0.1108], ["Ga", 0.5, 0.5, 0.1108], ["Ga", 0.6667, 0.8333, 0.1108], ["Ga", 0.5, 0.0, 0.1108], ["Ga", 0.6667, 0.3333, 0.1108], ["Ga", 0.8333, 0.6667, 0.1108], ["Ga", 0.8333, 0.1667, 0.1108], ["N", 0.1667, 0.6667, 0.1245], ["N", 0.3333, 1.0, 0.1245], ["N", 0.1667, 0.1667, 0.1245], ["N", 0.3333, 0.5, 0.1245], ["N", 0.5, 0.8333, 0.1245], ["N", 0.5, 0.3333, 0.1245], ["N", 0.6667, 0.6667, 0.1245], ["N", 0.8333, 1.0, 0.1245], ["N", 0.6667, 0.1667, 0.1245], ["N", 0.8333, 0.5, 0.1245], ["N", 0.0, 0.8333, 0.1245], ["N", 1.0, 0.3333, 0.1245], ["Ga", 0.1667, 0.6667, 0.1662], ["Ga", 0.3333, 1.0, 0.1662], ["Ga", 0.1667, 0.1667, 0.1662], ["Ga", 0.3333, 0.5, 0.1662], ["Ga", 0.5, 0.8333, 0.1662], ["Ga", 0.5, 0.3333, 0.1662], ["Ga", 0.6667, 0.6667, 0.1662], ["Ga", 0.8333, 1.0, 0.1662], ["Ga", 0.6667, 0.1667, 0.1662], ["Ga", 0.8333, 0.5, 0.1662], ["Ga", 0.0, 0.8333, 0.1662], ["Ga", 1.0, 0.3333, 0.1662], ["N", 0.0, 0.5, 0.1799], ["N", 0.1667, 0.8333, 0.1799], ["N", 0.0, 0.0, 0.1799], ["N", 0.1667, 0.3333, 0.1799], ["N", 0.3333, 0.6667, 0.1799], ["N", 0.3333, 0.1667, 0.1799], ["N", 0.5, 0.5, 0.1799], ["N", 0.6667, 0.8333, 0.1799], ["N", 0.5, 0.0, 0.1799], ["N", 0.6667, 0.3333, 0.1799], ["N", 0.8333, 0.6667, 0.1799], ["N", 0.8333, 0.1667, 0.1799], ["Ga", 0.0, 0.5, 0.2216], ["Ga", 0.1667, 0.8333, 0.2216], ["Ga", 0.0, 0.0, 0.2216], ["Ga", 0.1667, 0.3333, 0.2216], ["Ga", 0.3333, 0.6667, 0.2216], ["Ga", 0.3333, 0.1667, 0.2216], ["Ga", 0.5, 0.5, 0.2216], ["Ga", 0.6667, 0.8333, 0.2216], ["Ga", 0.5, 0.0, 0.2216], ["Ga", 0.6667, 0.3333, 0.2216], ["Ga", 0.8333, 0.6667, 0.2216], ["Ga", 0.8333, 0.1667, 0.2216], ["N", 0.1667, 0.6667, 0.2353], ["N", 0.3333, 1.0, 0.2353], ["N", 0.1667, 0.1667, 0.2353], ["N", 0.3333, 0.5, 0.2353], ["N", 0.5, 0.8333, 0.2353], ["N", 0.5, 0.3333, 0.2353], ["N", 0.6667, 0.6667, 0.2353], ["N", 0.8333, 1.0, 0.2353], ["N", 0.6667, 0.1667, 0.2353], ["N", 0.8333, 0.5, 0.2353], ["N", 0.0, 0.8333, 0.2353], ["N", 1.0, 0.3333, 0.2353], ["H", 0.3333, 1.0, 0.2571], ["H", 0.1667, 0.1667, 0.2571], ["H", 0.3333, 0.5, 0.2571], ["H", 0.5, 0.8333, 0.2571], ["H", 0.6667, 0.6667, 0.2571], ["H", 0.6667, 0.1667, 0.2571], ["H", 0.8333, 0.5, 0.2571], ["H", 0.0, 0.8333, 0.2571], ["H", 1.0, 0.3333, 0.2571], ["Hf", 0.4795, 0.6195, 0.9343], ["Ga", 0.7195, 0.7943, 0.8808], ["O", 0.033, 0.4784, 0.7504], ["O", 0.7236, 0.9911, 0.783], ["O", 0.5204, 0.7177, 0.8132], ["O", 0.1476, 0.2191, 0.859], ["O", 0.904, 0.1731, 0.7491], ["O", 0.038, 0.0237, 0.7387], ["O", 0.1908, 0.8036, 0.96], ["O", 0.3872, 0.6973, 0.9093], ["Hf", 0.5492, 0.2764, 0.8485], ["Hf", 0.6384, 0.1733, 0.9344], ["O", 0.0524, 0.8856, 0.8537], ["O", 0.3479, 0.4122, 0.9154], ["O", 0.1706, 0.4865, 0.8076], ["O", 0.0419, 0.7047, 0.7531], ["O", 0.8666, 0.3285, 0.794], ["O", 0.381, 0.69, 0.9626], ["O", 0.8317, 0.169, 0.6417], ["Hf", 0.1923, 0.9905, 0.7124], ["O", 0.1771, 0.3251, 0.7461], ["Ga", 0.105, 0.3499, 0.8371], ["O", 0.9975, 0.814, 0.9136], ["O", 0.8802, 0.0214, 0.848], ["O", 0.1829, 0.6156, 0.6875], ["O", 0.156, 0.3356, 0.684], ["Hf", 0.8213, 0.3416, 0.6618], ["O", 0.6433, 0.1965, 0.6891], ["O", 0.9981, 0.5051, 0.9621], ["Hf", 0.2099, 0.214, 0.936], ["Hf", 0.8667, 0.8551, 0.9371], ["O", 0.0622, 0.7904, 0.7008], ["O", 0.0, 0.4545, 0.6381], ["O", 0.7103, 0.4886, 0.7823], ["O", 0.8183, 0.1897, 0.9616], ["O", 0.5157, 0.9943, 0.9099], ["Ga", 0.2213, 0.6342, 0.8834], ["O", 0.4479, 0.372, 0.8574], ["O", 0.2948, 0.6468, 0.6368], ["O", 0.7514, 0.4594, 0.8512], ["Hf", 0.9913, 0.3388, 0.9388], ["O", 0.2749, 0.9775, 0.7473], ["O", 0.7348, 0.7496, 0.7485], ["O", 0.8195, 0.2663, 0.9126], ["O", 0.5056, 0.7587, 0.6802], ["Hf", 0.8543, 0.0021, 0.6622], ["O", 0.0789, 0.5146, 0.911], ["O", 0.1794, 0.004, 0.8027], ["Hf", 0.3329, 0.6759, 0.8208], ["O", 0.8374, 0.5207, 0.9116], ["O", 0.9559, 0.2984, 0.8615], ["O", 0.2156, 0.792, 0.9065], ["Hf", 0.3564, 0.7898, 0.669], ["O", 0.6117, 0.8597, 0.8656], ["O", 0.6187, 0.0223, 0.8259], ["O", 0.1923, 0.3508, 0.6333], ["O", 0.0445, 0.2218, 0.9133], ["Hf", 0.179, 0.8539, 0.7797], ["Hf", 0.9486, 0.735, 0.6631], ["Ga", 0.9574, 0.1343, 0.8796], ["O", 0.5026, 0.0088, 0.9627], ["O", 0.647, 0.2977, 0.6393], ["Ga", 0.6969, 0.1481, 0.7943], ["O", 0.8208, 0.0706, 0.7007], ["O", 0.3408, 0.1677, 0.6355], ["O", 0.3312, 0.7825, 0.8562], ["Hf", 0.2022, 0.205, 0.6583], ["O", 0.115, 0.8061, 0.6383], ["O", 0.3272, 0.1725, 0.689], ["Hf", 0.4613, 0.1293, 0.6654], ["O", 0.8152, 0.4988, 0.7331], ["O", 0.6174, 0.5583, 0.6965], ["O", 0.9169, 0.3493, 0.7016], ["O", 0.4573, 0.9716, 0.64], ["O", 0.987, 0.6781, 0.8065], ["O", 0.6556, 0.657, 0.9116], ["Hf", 0.6181, 0.6717, 0.6641], ["Hf", 0.0233, 0.659, 0.9311], ["O", 0.4975, 0.3652, 0.7466], ["Hf", 0.8508, 0.9412, 0.7598], ["Ga", 0.1659, 0.4778, 0.6579], ["Hf", 0.8997, 0.5224, 0.7763], ["O", 0.0626, 0.0683, 0.6866], ["O", 0.494, 0.5307, 0.637], ["Hf", 0.3707, 0.8397, 0.9373], ["O", 0.021, 0.6003, 0.8649], ["O", 0.674, 0.34, 0.9627], ["Hf", 0.0164, 0.5853, 0.7148], ["O", 0.5726, 0.2919, 0.9135], ["O", 0.5248, 0.5009, 0.961], ["Hf", 0.8579, 0.3961, 0.8778], ["O", 0.8902, 0.5433, 0.6776], ["O", 0.674, 0.8048, 0.958], ["O", 0.3834, 0.0605, 0.8624], ["O", 0.6979, 0.8617, 0.6369], ["Hf", 0.0548, 0.0438, 0.8244], ["O", 0.8488, 0.6666, 0.9584], ["O", 0.7615, 0.7331, 0.8485], ["O", 0.8309, 0.821, 0.6774], ["Hf", 0.9062, 0.6705, 0.8438], ["Hf", 0.5245, 0.9839, 0.8649], ["Hf", 0.6624, 0.4696, 0.9334], ["Hf", 0.6613, 0.5473, 0.7361], ["Hf", 0.0586, 0.3427, 0.7744], ["O", 0.6462, 0.1902, 0.7576], ["Hf", 0.1959, 0.9419, 0.8834], ["O", 0.0629, 0.2155, 0.8066], ["O", 0.8436, 0.9489, 0.9029], ["O", 0.0218, 0.0511, 0.6354], ["Hf", 0.7026, 0.8869, 0.8224], ["O", 0.146, 0.3296, 0.9625], ["O", 0.2125, 0.0962, 0.9048], ["Ga", 0.569, 0.3023, 0.7729], ["O", 0.3036, 0.7916, 0.7941], ["O", 0.6634, 0.2021, 0.8677], ["O", 0.0127, 0.0148, 0.9592], ["O", 0.2548, 0.5037, 0.861], ["Ga", 0.31, 0.3758, 0.8761], ["O", 0.3452, 0.951, 0.6892], ["O", 0.3255, 0.186, 0.9628], ["O", 0.5547, 0.2233, 0.8082], ["Hf", 0.7582, 0.1939, 0.7221], ["O", 0.7877, 0.6511, 0.6358], ["O", 0.8891, 0.9057, 0.7998], ["Hf", 0.0493, 0.201, 0.7172]]}, "definitions": "The barrier for holes is the channel's valence edge less the insulator's, and that for electrons is the insulator's conduction edge less the channel's. By our own rule, the glass's valence edge passes over one filled level for every 20 anions, which in oxides usually puts it 0.2 to 0.7 eV under the highest, and with nitrogen can put it further. Its conduction edge passes over up to as many empty levels that are spread over fewer than ten atoms.", "run_times": ["r²SCAN and HSE06 on the channel's crystal (4 atoms): 11 s on 16 vCPUs (Intel Xeon).", "melt, quench and vibrations of the glass with PET-MAD, 6 runs (116 atoms): 2,748 to 3,529 s each on 4 vCPUs (AMD EPYC).", "r²SCAN relaxation of the glass in the DFT code, 6 runs (116 atoms): 183 to 1,103 s each on 16 vCPUs (AMD EPYC).", "levels of the glass in the DFT code, once with HSE06 and twice with dielectric-dependent PBE0, 6 runs (116 atoms): 951 to 1,694 s each on 16 vCPUs (AMD EPYC).", "melt and quench of the insulator on the channel with PET-MAD, 10 runs (293 atoms): 785 to 4,242 s each on 16 vCPUs (AMD EPYC, Intel Xeon).", "r²SCAN relaxation of the stack in the DFT code, 10 runs (383 atoms): 478 to 972 s each on 16 vCPUs (AMD EPYC)."]}